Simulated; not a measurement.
{"formula": "La4CNCl2", "space_group": "P2/m", "property": "Bader charges", "method": {"name": "r²SCAN, with Bader's analysis of the density", "program": "our DFT code", "known_error": "In our tests on over 100 crystals, our DFT code's and VASP's mean charges of an element differed by 0.01 e in the median, and by about 0.3 e at most, in perchlorates, where our DFT code's match a calculation with all the electrons."}, "notes": ["A Bader charge is not an oxidation state: in a salt it's usually smaller, and in an alloy it also counts how the atoms share the space.", "Our own script averages the atoms' charges, and gives any maximum of the density on a bond between two like atoms of a non-metal or metalloid to those atoms.", "Electrons between the atoms, as in an electride, count as an atom's unless the density has a maximum there."], "values": {"mean_charges_e": {"La": 1.43, "C": -2.09, "N": -1.86, "Cl": -0.88}, "mean_basin_volumes_Å3": {"La": 23.2, "C": 18.9, "N": 15.9, "Cl": 27.4}}, "structure": {"cell": {"a": 6.573, "b": 3.809, "c": 7.612, "beta": 106.83}, "sites": [["La", "2m", 0.273, 0, 0.8101], ["La", "2n", 0.2352, 0.5, 0.1923], ["C", "1a", 0, 0, 0], ["N", "1e", 0.5, 0.5, 0], ["Cl", "1f", 0, 0.5, 0.5], ["Cl", "1g", 0.5, 0, 0.5]], "relaxed_in": "r²SCAN", "starting_structure": "a calculated one from the Alexandria database"}, "ground_state": {"method": "r²SCAN", "program": "our DFT code", "energy_above_hull_meV_per_atom": 0, "magnetic_order": "none"}, "run_times": {"this_property": ["Our DFT code, r²SCAN single point with Bader charges (8 atoms, 480 k-points): 7 s on 16 vCPUs (AMD EPYC)."]}}